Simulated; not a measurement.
{"step": "Al(CH3)F2* → AlF2* + CH3*", "face": "Mo(110)", "about": "Part of a network of reactions for the thermal atomic layer deposition of Mo on itself. The slab was cut from the crystal at rev-vdW-DF2's lattice (a = 3.149 Å), and is 6.7 Å thick, with its lowest 50% of atoms held. In rev-vdW-DF2's tests of this slab with Cl, CO and an adatom, a finer k-mesh than the energies' moved an energy of adsorption by up to 0.03 eV (1.5%), a wider cell (where the site was the same) by 0.02 eV (0.8%), and more held layers by 0.02 eV (0.9%), where the percentages are of those energies' mean size. ", "method": "Plane-wave PAW DFT in our DFT code. rev-vdW-DF2 made the structures and vibrations, from starts that learned potentials proposed, and r²SCAN+rVV10, optB88-vdW and RPBE are single points on those structures. optB88-vdW is close kin to rev-vdW-DF2, so their agreement shows little, and RPBE has no dispersion, so it binds large fragments too weakly. A star marks what is adsorbed. Each fragment is alone in its cell on a clean face, where a film that grows is crowded and rough. Energies are electronic, with no zero-point energy unless they say so. The slab is Mo64, with its lowest 32 atoms held, in a cell of 1.12 nm² by 22.5 Å, with a dipole correction. Its k-mesh is 2×2 shifted for structures and 3×3 for energies, which are extrapolated from a Gaussian smearing of 0.2 eV. Each energy had a search for lower electronic states. rev-vdW-DF2's also tested for a magnet, and the other methods have spin only where it found one. Wavenumbers are with the slab held still, so by the reduced mass the stretch of a bond to one of its atoms is too low, by up to about half where that atom is much the lighter. Reactants and products are each at their lowest found, and apart, from runs that aren't among those timed here. Free molecules and solids were relaxed in rev-vdW-DF2 too, in cells and meshes of their own, and each method has one cutoff for them and the slab. Atoms count as bonded within 1.22 times the sum of their covalent radii plus 0.1 Å, and hollows of different stacking aren't told apart.", "search": "The learned potential PET-MAD began 18 scans and 40 guesses with the bonds half made, and refined the lowest, which it also tried at 24 other places. Another learned potential climbed from 32 copies of the lowest tops. DFT tried 3 of the lowest paths, and a lower one may exist. Moves between sites and conformers are taken to be faster than the step. One calculator jumped between all these structures, which is the likely cause of any warning on its trajectory's energy.", "known_errors": ["Against 15 barriers of small molecules on Ru, Rh, Ir and NiAl, derived from measurements (three are those of functionals that match molecular beams, one of them RPBE), the mean absolute error was 0.41 eV (46% of the mean size) in rev-vdW-DF2, 0.50 (55%) in r²SCAN+rVV10, 0.35 (39%) in optB88-vdW and 0.16 (18%) in RPBE. On average rev-vdW-DF2 put the 7 from the gas 0.56 eV (77%) too low, the 5 splittings on the surface 0.29 eV (31%) too low and the 3 recombinations 0.28 eV (22%) too high. In rev-vdW-DF2, 29 differences between them of over 0.2 eV (0.87 on average) were 58% off, and 86% had the right sign. So rev-vdW-DF2 missed our pass mark (0.2 eV and 25%, with differences under 50% off and 85% right in sign). RPBE met it. Trends between faces are barely tested. No measured case had a halogen, a precursor or a large ligand, or was on Mo or a silicide.", "In all 26 whole reactions that were checked against tabulated enthalpies (of metal halides, carbonyls and RuO₄), all four methods put the way from the gaseous precursor to the film too far uphill, by a mean 1.6 to 1.9 eV a molecule (47% to 57% of the mean size). Their spread doesn't show this error, and how it's shared among the steps is unknown.", "A random 162 steps were searched again on PET-MAD alone, about three times as hard and from another seed. In rev-vdW-DF2 its top was over 0.1 eV lower (about 14% of a typical barrier) in 24, and that much higher in 11. Only 10 of the lower ones were converged saddles that lead to the products, and those were at most 0.5 eV lower.", "As a test of the program alone, VASP made r²SCAN+rVV10 single points on the same structures for 1099 steps of smaller fragments without spin. Its barriers differed from our DFT code's by a mean 0.004 eV (0.6% of their mean size), and by at most 0.03."], "outcome": "On the lowest proposed path DFT found no saddle, and its start relaxed straight to the products. The top is no stationary point: DFT relaxed it with its reacting coordinates held where PET-MAD's path was highest, and with springs on any other bond within the adsorbate that was about to part. Its distances from the slab were held too, as a first relaxation slid away from that point or was otherwise unsound.", "top_above_the_reactants_eV": {"rev-vdW-DF2": 0.18, "r²SCAN+rVV10": 0.16, "optB88-vdW": 0.29, "RPBE": 0.44, "range": "0.28 eV, 105% of their mean size (0.13 eV without RPBE)"}, "top_above_the_free_molecule_eV": {"rev-vdW-DF2": -1.62, "r²SCAN+rVV10": -1.99, "optB88-vdW": -1.56, "RPBE": -0.63, "range": "1.36 eV, 94% of their mean size (0.43 eV without RPBE)", "signs": "agree"}, "reaction_energy_eV": {"rev-vdW-DF2": -0.31, "r²SCAN+rVV10": -0.29, "optB88-vdW": -0.17, "RPBE": -0.11, "range": "0.20 eV, 91% of their mean size (0.14 eV without RPBE)", "signs": "agree"}, "rates": {"about": "By transition-state theory, at kT/h over the highest in free energy of the top and the two sides, with no tunnelling, diffusion or count of equivalent paths. Where two fragments meet, a constant is per site, and is to be multiplied by both coverages. The adsorbate's atoms vibrate harmonically on a rigid slab, with imaginary modes and those under 50 cm⁻¹ raised to that, which understates the entropy of what is loosely bound.", "°C": [200, 300, 400], "forward": {"rev-vdW-DF2_zero_point_change_to_the_top_eV": -0.03, "rev-vdW-DF2_prefactor_over_the_top_at_300_°C_per_s": "3.9e+11", "log10_rate_constant_per_s": {"rev-vdW-DF2": [10.0, 10.2, 10.4], "r²SCAN+rVV10": [10.2, 10.4, 10.6], "optB88-vdW": [8.8, 9.3, 9.6], "RPBE": [7.2, 7.9, 8.5], "range": [3.0, 2.5, 2.1], "range_without_RPBE": [1.4, 1.1, 1.0]}}, "backward": {"rev-vdW-DF2_zero_point_change_to_the_top_eV": 0.03, "rev-vdW-DF2_prefactor_over_the_top_at_300_°C_per_s": "1.2e+12", "log10_rate_constant_per_s": {"rev-vdW-DF2": [6.6, 7.5, 8.2], "r²SCAN+rVV10": [7.0, 7.9, 8.5], "optB88-vdW": [6.9, 7.8, 8.4], "RPBE": [5.9, 7.0, 7.7], "range": [1.1, 0.9, 0.8], "range_without_RPBE": [0.4, 0.4, 0.3]}}, "from_the_gas": {"about": "Of an ideal gas that is trapped at every collision, and then either leaves or takes this step, on 15 sites a nm².", "collisions_per_site_and_s_at_10_Pa": [9000.0, 8200.0, 7600.0], "log10_chance_per_collision": {"rev-vdW-DF2": [0.0, 0.0, 0.0], "r²SCAN+rVV10": [0.0, 0.0, 0.0], "optB88-vdW": [0.0, 0.0, 0.0], "RPBE": [0.0, -0.4, -0.9], "range": [0.0, 0.4, 0.9], "range_without_RPBE": [0.0, 0.0, 0.0]}}}, "in_rev-vdW-DF2": {"apart": {"Al(CH3)F2*": "Al to 3 Mo; F to 1 Mo (×2)", "AlF2*": "Al to 4 Mo; F to 1 Mo", "CH3*": "C to 3 Mo"}, "along_the_path": {"top": {"eV_against_the_top_on_the_structures_mesh": 0.0, "parting_Al1–C2_Å": 2.4, "bonded": "Al to 3 Mo; C to 2 Mo; H to 1 Mo; F to 2 Mo"}, "after": {"eV_against_the_top_on_the_structures_mesh": -0.47, "parting_Al1–C2_Å": 4.64, "bonded": "Al to 4 Mo; C to 3 Mo; F to 1 Mo"}}, "at_the_top": {"bonds_to_the_slab_Å": {"Al1–Mo(s)": [2.59, 2.8, 2.82], "C2–Mo(s)": [2.32, 2.48], "H4–Mo(s)": [2.0], "F7–Mo(s)": [2.42, 2.44]}, "own_bonds_Å": {"Al1–C2": 2.4, "C2–H3": 1.1, "C2–H4": 1.16, "C2–H5": 1.11, "Al1–F6": 1.66, "Al1–F7": 1.81}, "bader_charge_e": -0.57, "bader_charges_e": {"Al1": 1.71, "C2": -0.57, "H3": 0.04, "H4": -0.04, "H5": 0.02, "F6": -0.87, "F7": -0.86}, "work_function_eV": {"clean": 4.84, "with_it": 5.14}, "d_band_centre_of_the_bonded_atoms_when_clean_eV": -0.21, "largest_move_of_a_slab_atom_Å": 0.11, "wavenumbers_cm-1": "66 92 100 134 164 181 200 245 272 297 383 502 633 800 810 1285 1328 1456 2333 2870 2943", "structure_Å": "Al1 0.00 0.00 2.15; C2 -0.03 -2.40 2.03; H3 -0.95 -2.43 2.65; H4 0.20 -3.54 2.03; H5 0.79 -2.09 2.71; F6 -0.40 0.08 3.76; F7 1.80 0.02 2.02; Mo(s) 1.30 1.31 0.04; Mo(s) -0.55 -1.37 0.02; Mo(s) -1.39 1.27 0.05; Mo(s) 0.46 -3.83 0.08; Mo(s) 2.33 -1.27 0.02"}}, "notes": ["No barrier was sought between the gas and its adsorbed state."], "run_times": ["a search for a fragment's poses with the learned potential PET-MAD (71 atoms): 498 s on 16 vCPUs (AMD EPYC).", "a search for a step's saddles with the learned potential PET-MAD (71 atoms): 1,222 s on 16 vCPUs (Intel Xeon).", "rev-vdW-DF2 search for a saddle and its ends in our DFT code, with the learned potential PET-MAD choosing the steps, 3 runs (71 atoms): 755 to 2,393 s each on 16 vCPUs (AMD EPYC).", "rev-vdW-DF2 relaxation of a slab in our DFT code (64 atoms): 29 s on 16 vCPUs (AMD EPYC).", "rev-vdW-DF2 single point on a slab in our DFT code, with a search for lower electronic states, 3 runs (64 to 71 atoms): 19 to 242 s each on 16 vCPUs (AMD EPYC).", "r²SCAN+rVV10 single point on a slab in our DFT code, with a search for lower electronic states, 2 runs (64 to 71 atoms): 123 to 141 s each on 16 vCPUs (AMD EPYC).", "optB88-vdW single point on a slab in our DFT code, with a search for lower electronic states, 2 runs (64 to 71 atoms): 37 to 231 s each on 16 vCPUs (AMD EPYC, Intel Xeon).", "RPBE single point on a slab in our DFT code, with a search for lower electronic states, 2 runs (64 to 71 atoms): 32 to 45 s each on 16 vCPUs (AMD EPYC).", "searches for saddles and their ends with a learned potential, and not DFT (71 atoms): 23 s on one shared H100.", "rev-vdW-DF2 relaxation of a held top in our DFT code, with the learned potential PET-MAD choosing the steps (71 atoms): 184 s on 16 vCPUs (Intel Xeon).", "rev-vdW-DF2 force constants of an adsorbate by finite differences in our DFT code, 2 runs (71 atoms): 238 to 332 s each on 16 vCPUs (AMD EPYC)."]}